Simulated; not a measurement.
{"series": "A molecule breaks one of a surface atom's bonds (the etchant: H₂O; the proton's relay: none; the surface: β-Si₃N₄(0001) with 6.0 Si–H and 6.0 NH per nm²; the site: 1; the atom's end groups: H; the atom's bonds to the solid: 3; the kind of bond: one to the solid)", "what_changes": "the bond", "about": "These values are gathered from the members' own records, and the series may have further members that aren't given here. A pair of members is compared in the methods that have both. The methods disagree on it if two put it in opposite orders, each by more than any stated margin, and it's otherwise too close to tell if one is within that margin. Signs are counted likewise. A percentage is null where the mean size is within the margin. Agreement between methods doesn't show that they're right.", "quantities": [{"quantity": "the barrier from the lowest earlier minimum on the surface to the saddle, in eV", "methods_and_checks": ["Plane-wave PAW DFT on slabs in VASP 6.6.1, with no zero-point terms. A learned potential proposed the structures, r²SCAN+rVV10 converged them, and any other method is a single point on those. Where 17 saddles from the same search were set against experiments, mostly for small molecules on silicon and metals, r²SCAN+rVV10's energy from the gas was off by 0.38 eV on average (70% of their mean size), and too low in 16. Against seven measured activation energies of eliminations from silanes, halodisilanes and germanes in the gas, r²SCAN+rVV10 with zero-point terms was off by 0.18 eV on average (8%), and missed our mark on the changes between like reactions (0.28 eV off, or about 100% of their mean size). On those molecules ωB97M-V (7%) and CCSD(T) (5%) met our marks. The highest step of one atom's removal didn't predict the measured activation energies of eight whole etches of Si and SiO₂, and missed our mark. Three of those, all by halogens or their atoms, had a stage for which no path to a stable product was found, and the other five were off by 0.8 eV on average (about 80%). These checks, and any counts of repeated searches, are from calculations in our DFT code, another code. The quickest 26 of 28 steps that were searched afresh in both codes had the same sort of outcome, though in one a search found only a part of the path. Their r²SCAN+rVV10 barriers and other energies differed by a mean 0.018 eV (under 2%), and by at most 0.05 eV but for two reaction energies (0.13 and 0.28 eV), whose searches probably found different products. The other 2 weren't compared. RPBE has no dispersion term, so can put a state that dispersion binds, as it does a large adsorbed molecule, far too high. The methods' agreement is therefore also counted without it. A value “on a cluster” is a hybrid's on the slab, corrected to the named method on a cluster that is cut from it, and so isn't independent of that hybrid's."], "members": [{"member": "to *N (a back bond)", "note": "Its own record lists a doubt.", "r²SCAN+rVV10": 1.46, "CCSD(T) on a cluster": 1.58, "HSE06-D3(BJ)": 1.49, "rev-vdW-DF2": 1.36, "RPBE": 1.39, "ωB97M-V on a cluster": 1.53}, {"member": "to *NH (a back bond)", "note": "Its own record lists a doubt. The bond may stay as a dative one, so this is an addition across it.", "r²SCAN+rVV10": 1.55, "CCSD(T) on a cluster": 1.73, "HSE06-D3(BJ)": 1.59, "rev-vdW-DF2": 1.48, "RPBE": 1.64, "ωB97M-V on a cluster": 1.67}], "agreement": {"margin": 0.03, "all methods but CCSD(T) on a cluster and RPBE and ωB97M-V on a cluster": {"on_each_member's_sign": {"agree": 2, "disagree": 0}, "on_each_pair's_order": {"agree": 1, "disagree": 0}}, "all methods": {"on_each_member's_sign": {"agree": 2, "disagree": 0}, "on_each_pair's_order": {"agree": 1, "disagree": 0}}, "HSE06-D3(BJ) against r²SCAN+rVV10": {"on_each_member's_sign": {"agree": 2, "disagree": 0}, "on_each_pair's_order": {"agree": 1, "disagree": 0}, "mean_difference": 0.035, "mean_absolute_difference_as_percent_of_the_mean_size": 2.3, "mean_absolute_difference_in_changes_between_members_as_percent_of_their_mean_size": 11.1}, "rev-vdW-DF2 against r²SCAN+rVV10": {"on_each_member's_sign": {"agree": 2, "disagree": 0}, "on_each_pair's_order": {"agree": 1, "disagree": 0}, "mean_difference": -0.085, "mean_absolute_difference_as_percent_of_the_mean_size": 5.6, "mean_absolute_difference_in_changes_between_members_as_percent_of_their_mean_size": 33.3}, "CCSD(T) on a cluster against r²SCAN+rVV10": {"on_each_member's_sign": {"agree": 2, "disagree": 0}, "on_each_pair's_order": {"agree": 1, "disagree": 0}, "mean_difference": 0.15, "mean_absolute_difference_as_percent_of_the_mean_size": 10.0, "mean_absolute_difference_in_changes_between_members_as_percent_of_their_mean_size": 66.7}, "RPBE against r²SCAN+rVV10": {"on_each_member's_sign": {"agree": 2, "disagree": 0}, "on_each_pair's_order": {"agree": 1, "disagree": 0}, "mean_difference": 0.01, "mean_absolute_difference_as_percent_of_the_mean_size": 5.3, "mean_absolute_difference_in_changes_between_members_as_percent_of_their_mean_size": 177.8}, "ωB97M-V on a cluster against r²SCAN+rVV10": {"on_each_member's_sign": {"agree": 2, "disagree": 0}, "on_each_pair's_order": {"agree": 1, "disagree": 0}, "mean_difference": 0.095, "mean_absolute_difference_as_percent_of_the_mean_size": 6.3, "mean_absolute_difference_in_changes_between_members_as_percent_of_their_mean_size": 55.6}}}, {"quantity": "the largest rise on the whole way from the reactants to the products, any desorption included, in eV", "methods_and_checks": ["Plane-wave PAW DFT on slabs in VASP 6.6.1, with no zero-point terms. A learned potential proposed the structures, r²SCAN+rVV10 converged them, and any other method is a single point on those. Where 17 saddles from the same search were set against experiments, mostly for small molecules on silicon and metals, r²SCAN+rVV10's energy from the gas was off by 0.38 eV on average (70% of their mean size), and too low in 16. Against seven measured activation energies of eliminations from silanes, halodisilanes and germanes in the gas, r²SCAN+rVV10 with zero-point terms was off by 0.18 eV on average (8%), and missed our mark on the changes between like reactions (0.28 eV off, or about 100% of their mean size). On those molecules ωB97M-V (7%) and CCSD(T) (5%) met our marks. The highest step of one atom's removal didn't predict the measured activation energies of eight whole etches of Si and SiO₂, and missed our mark. Three of those, all by halogens or their atoms, had a stage for which no path to a stable product was found, and the other five were off by 0.8 eV on average (about 80%). These checks, and any counts of repeated searches, are from calculations in our DFT code, another code. The quickest 26 of 28 steps that were searched afresh in both codes had the same sort of outcome, though in one a search found only a part of the path. Their r²SCAN+rVV10 barriers and other energies differed by a mean 0.018 eV (under 2%), and by at most 0.05 eV but for two reaction energies (0.13 and 0.28 eV), whose searches probably found different products. The other 2 weren't compared. RPBE has no dispersion term, so can put a state that dispersion binds, as it does a large adsorbed molecule, far too high. The methods' agreement is therefore also counted without it. A value “on a cluster” is a hybrid's on the slab, corrected to the named method on a cluster that is cut from it, and so isn't independent of that hybrid's."], "members": [{"member": "to *N (a back bond)", "note": "Its own record lists a doubt.", "r²SCAN+rVV10": 1.46, "CCSD(T) on a cluster": 1.58, "HSE06-D3(BJ)": 1.49, "rev-vdW-DF2": 1.36, "RPBE": 1.43, "ωB97M-V on a cluster": 1.53}, {"member": "to *NH (a back bond)", "note": "Its own record lists a doubt. The bond may stay as a dative one, so this is an addition across it.", "r²SCAN+rVV10": 1.55, "CCSD(T) on a cluster": 1.73, "HSE06-D3(BJ)": 1.59, "rev-vdW-DF2": 1.48, "RPBE": 1.68, "ωB97M-V on a cluster": 1.67}], "agreement": {"margin": 0.03, "all methods but CCSD(T) on a cluster and RPBE and ωB97M-V on a cluster": {"on_each_member's_sign": {"agree": 2, "disagree": 0}, "on_each_pair's_order": {"agree": 1, "disagree": 0}}, "all methods": {"on_each_member's_sign": {"agree": 2, "disagree": 0}, "on_each_pair's_order": {"agree": 1, "disagree": 0}}, "HSE06-D3(BJ) against r²SCAN+rVV10": {"on_each_member's_sign": {"agree": 2, "disagree": 0}, "on_each_pair's_order": {"agree": 1, "disagree": 0}, "mean_difference": 0.035, "mean_absolute_difference_as_percent_of_the_mean_size": 2.3, "mean_absolute_difference_in_changes_between_members_as_percent_of_their_mean_size": 11.1}, "rev-vdW-DF2 against r²SCAN+rVV10": {"on_each_member's_sign": {"agree": 2, "disagree": 0}, "on_each_pair's_order": {"agree": 1, "disagree": 0}, "mean_difference": -0.085, "mean_absolute_difference_as_percent_of_the_mean_size": 5.6, "mean_absolute_difference_in_changes_between_members_as_percent_of_their_mean_size": 33.3}, "CCSD(T) on a cluster against r²SCAN+rVV10": {"on_each_member's_sign": {"agree": 2, "disagree": 0}, "on_each_pair's_order": {"agree": 1, "disagree": 0}, "mean_difference": 0.15, "mean_absolute_difference_as_percent_of_the_mean_size": 10.0, "mean_absolute_difference_in_changes_between_members_as_percent_of_their_mean_size": 66.7}, "RPBE against r²SCAN+rVV10": {"on_each_member's_sign": {"agree": 2, "disagree": 0}, "on_each_pair's_order": {"agree": 1, "disagree": 0}, "mean_difference": 0.05, "mean_absolute_difference_as_percent_of_the_mean_size": 5.3, "mean_absolute_difference_in_changes_between_members_as_percent_of_their_mean_size": 177.8}, "ωB97M-V on a cluster against r²SCAN+rVV10": {"on_each_member's_sign": {"agree": 2, "disagree": 0}, "on_each_pair's_order": {"agree": 1, "disagree": 0}, "mean_difference": 0.095, "mean_absolute_difference_as_percent_of_the_mean_size": 6.3, "mean_absolute_difference_in_changes_between_members_as_percent_of_their_mean_size": 55.6}}}, {"quantity": "the saddle's energy from the gas, in eV", "methods_and_checks": ["Plane-wave PAW DFT on slabs in VASP 6.6.1, with no zero-point terms. A learned potential proposed the structures, r²SCAN+rVV10 converged them, and any other method is a single point on those. Where 17 saddles from the same search were set against experiments, mostly for small molecules on silicon and metals, r²SCAN+rVV10's energy from the gas was off by 0.38 eV on average (70% of their mean size), and too low in 16. Against seven measured activation energies of eliminations from silanes, halodisilanes and germanes in the gas, r²SCAN+rVV10 with zero-point terms was off by 0.18 eV on average (8%), and missed our mark on the changes between like reactions (0.28 eV off, or about 100% of their mean size). On those molecules ωB97M-V (7%) and CCSD(T) (5%) met our marks. The highest step of one atom's removal didn't predict the measured activation energies of eight whole etches of Si and SiO₂, and missed our mark. Three of those, all by halogens or their atoms, had a stage for which no path to a stable product was found, and the other five were off by 0.8 eV on average (about 80%). These checks, and any counts of repeated searches, are from calculations in our DFT code, another code. The quickest 26 of 28 steps that were searched afresh in both codes had the same sort of outcome, though in one a search found only a part of the path. Their r²SCAN+rVV10 barriers and other energies differed by a mean 0.018 eV (under 2%), and by at most 0.05 eV but for two reaction energies (0.13 and 0.28 eV), whose searches probably found different products. The other 2 weren't compared. RPBE has no dispersion term, so can put a state that dispersion binds, as it does a large adsorbed molecule, far too high. The methods' agreement is therefore also counted without it. A value “on a cluster” is a hybrid's on the slab, corrected to the named method on a cluster that is cut from it, and so isn't independent of that hybrid's."], "members": [{"member": "to *N (a back bond)", "note": "Its own record lists a doubt.", "r²SCAN+rVV10": 1.04, "CCSD(T) on a cluster": 1.22, "HSE06-D3(BJ)": 1.11, "rev-vdW-DF2": 0.99, "RPBE": 1.43, "ωB97M-V on a cluster": 1.16}, {"member": "to *NH (a back bond)", "note": "Its own record lists a doubt. The bond may stay as a dative one, so this is an addition across it.", "r²SCAN+rVV10": 1.13, "CCSD(T) on a cluster": 1.36, "HSE06-D3(BJ)": 1.21, "rev-vdW-DF2": 1.11, "RPBE": 1.68, "ωB97M-V on a cluster": 1.3}], "agreement": {"margin": 0.03, "all methods but CCSD(T) on a cluster and RPBE and ωB97M-V on a cluster": {"on_each_member's_sign": {"agree": 2, "disagree": 0}, "on_each_pair's_order": {"agree": 1, "disagree": 0}}, "all methods": {"on_each_member's_sign": {"agree": 2, "disagree": 0}, "on_each_pair's_order": {"agree": 1, "disagree": 0}}, "HSE06-D3(BJ) against r²SCAN+rVV10": {"on_each_member's_sign": {"agree": 2, "disagree": 0}, "on_each_pair's_order": {"agree": 1, "disagree": 0}, "mean_difference": 0.075, "mean_absolute_difference_as_percent_of_the_mean_size": 6.9, "mean_absolute_difference_in_changes_between_members_as_percent_of_their_mean_size": 11.1}, "rev-vdW-DF2 against r²SCAN+rVV10": {"on_each_member's_sign": {"agree": 2, "disagree": 0}, "on_each_pair's_order": {"agree": 1, "disagree": 0}, "mean_difference": -0.035, "mean_absolute_difference_as_percent_of_the_mean_size": 3.2, "mean_absolute_difference_in_changes_between_members_as_percent_of_their_mean_size": 33.3}, "CCSD(T) on a cluster against r²SCAN+rVV10": {"on_each_member's_sign": {"agree": 2, "disagree": 0}, "on_each_pair's_order": {"agree": 1, "disagree": 0}, "mean_difference": 0.205, "mean_absolute_difference_as_percent_of_the_mean_size": 18.9, "mean_absolute_difference_in_changes_between_members_as_percent_of_their_mean_size": 55.6}, "RPBE against r²SCAN+rVV10": {"on_each_member's_sign": {"agree": 2, "disagree": 0}, "on_each_pair's_order": {"agree": 1, "disagree": 0}, "mean_difference": 0.47, "mean_absolute_difference_as_percent_of_the_mean_size": 43.3, "mean_absolute_difference_in_changes_between_members_as_percent_of_their_mean_size": 177.8}, "ωB97M-V on a cluster against r²SCAN+rVV10": {"on_each_member's_sign": {"agree": 2, "disagree": 0}, "on_each_pair's_order": {"agree": 1, "disagree": 0}, "mean_difference": 0.145, "mean_absolute_difference_as_percent_of_the_mean_size": 13.4, "mean_absolute_difference_in_changes_between_members_as_percent_of_their_mean_size": 55.6}}}, {"quantity": "the adsorption energy, in eV", "methods_and_checks": ["Plane-wave PAW DFT on slabs in VASP 6.6.1, with no zero-point terms. A learned potential proposed the structures, r²SCAN+rVV10 converged them, and any other method is a single point on those. Where 17 saddles from the same search were set against experiments, mostly for small molecules on silicon and metals, r²SCAN+rVV10's energy from the gas was off by 0.38 eV on average (70% of their mean size), and too low in 16. Against seven measured activation energies of eliminations from silanes, halodisilanes and germanes in the gas, r²SCAN+rVV10 with zero-point terms was off by 0.18 eV on average (8%), and missed our mark on the changes between like reactions (0.28 eV off, or about 100% of their mean size). On those molecules ωB97M-V (7%) and CCSD(T) (5%) met our marks. The highest step of one atom's removal didn't predict the measured activation energies of eight whole etches of Si and SiO₂, and missed our mark. Three of those, all by halogens or their atoms, had a stage for which no path to a stable product was found, and the other five were off by 0.8 eV on average (about 80%). These checks, and any counts of repeated searches, are from calculations in our DFT code, another code. The quickest 26 of 28 steps that were searched afresh in both codes had the same sort of outcome, though in one a search found only a part of the path. Their r²SCAN+rVV10 barriers and other energies differed by a mean 0.018 eV (under 2%), and by at most 0.05 eV but for two reaction energies (0.13 and 0.28 eV), whose searches probably found different products. The other 2 weren't compared. RPBE has no dispersion term, so can put a state that dispersion binds, as it does a large adsorbed molecule, far too high. The methods' agreement is therefore also counted without it. A value “on a cluster” is a hybrid's on the slab, corrected to the named method on a cluster that is cut from it, and so isn't independent of that hybrid's."], "members": [{"member": "to *N (a back bond)", "note": "Its own record lists a doubt.", "r²SCAN+rVV10": -0.42, "CCSD(T) on a cluster": -0.35, "HSE06-D3(BJ)": -0.38, "rev-vdW-DF2": -0.37, "RPBE": 0.04, "ωB97M-V on a cluster": -0.37}, {"member": "to *NH (a back bond)", "note": "Its own record lists a doubt. The bond may stay as a dative one, so this is an addition across it.", "r²SCAN+rVV10": -0.42, "CCSD(T) on a cluster": -0.36, "HSE06-D3(BJ)": -0.38, "rev-vdW-DF2": -0.37, "RPBE": 0.04, "ωB97M-V on a cluster": -0.37}], "agreement": {"margin": 0.03, "all methods but CCSD(T) on a cluster and RPBE and ωB97M-V on a cluster": {"on_each_member's_sign": {"agree": 2, "disagree": 0}, "on_each_pair's_order": {"agree": 0, "disagree": 0, "too_close_to_tell": 1}}, "all methods": {"on_each_member's_sign": {"agree": 0, "disagree": 2}, "on_each_pair's_order": {"agree": 0, "disagree": 0, "too_close_to_tell": 1}}, "HSE06-D3(BJ) against r²SCAN+rVV10": {"on_each_member's_sign": {"agree": 2, "disagree": 0}, "on_each_pair's_order": {"agree": 0, "disagree": 0, "too_close_to_tell": 1}, "mean_difference": 0.04, "mean_absolute_difference_as_percent_of_the_mean_size": 9.5, "mean_absolute_difference_in_changes_between_members_as_percent_of_their_mean_size": null}, "rev-vdW-DF2 against r²SCAN+rVV10": {"on_each_member's_sign": {"agree": 2, "disagree": 0}, "on_each_pair's_order": {"agree": 0, "disagree": 0, "too_close_to_tell": 1}, "mean_difference": 0.05, "mean_absolute_difference_as_percent_of_the_mean_size": 11.9, "mean_absolute_difference_in_changes_between_members_as_percent_of_their_mean_size": null}, "CCSD(T) on a cluster against r²SCAN+rVV10": {"on_each_member's_sign": {"agree": 2, "disagree": 0}, "on_each_pair's_order": {"agree": 0, "disagree": 0, "too_close_to_tell": 1}, "mean_difference": 0.065, "mean_absolute_difference_as_percent_of_the_mean_size": 15.5, "mean_absolute_difference_in_changes_between_members_as_percent_of_their_mean_size": null}, "RPBE against r²SCAN+rVV10": {"on_each_member's_sign": {"agree": 0, "disagree": 2}, "on_each_pair's_order": {"agree": 0, "disagree": 0, "too_close_to_tell": 1}, "mean_difference": 0.46, "mean_absolute_difference_as_percent_of_the_mean_size": 109.5, "mean_absolute_difference_in_changes_between_members_as_percent_of_their_mean_size": null}, "ωB97M-V on a cluster against r²SCAN+rVV10": {"on_each_member's_sign": {"agree": 2, "disagree": 0}, "on_each_pair's_order": {"agree": 0, "disagree": 0, "too_close_to_tell": 1}, "mean_difference": 0.05, "mean_absolute_difference_as_percent_of_the_mean_size": 11.9, "mean_absolute_difference_in_changes_between_members_as_percent_of_their_mean_size": null}}}, {"quantity": "the reaction energy, in eV", "methods_and_checks": ["Plane-wave PAW DFT on slabs in VASP 6.6.1, with no zero-point terms. A learned potential proposed the structures, r²SCAN+rVV10 converged them, and any other method is a single point on those. Where 17 saddles from the same search were set against experiments, mostly for small molecules on silicon and metals, r²SCAN+rVV10's energy from the gas was off by 0.38 eV on average (70% of their mean size), and too low in 16. Against seven measured activation energies of eliminations from silanes, halodisilanes and germanes in the gas, r²SCAN+rVV10 with zero-point terms was off by 0.18 eV on average (8%), and missed our mark on the changes between like reactions (0.28 eV off, or about 100% of their mean size). On those molecules ωB97M-V (7%) and CCSD(T) (5%) met our marks. The highest step of one atom's removal didn't predict the measured activation energies of eight whole etches of Si and SiO₂, and missed our mark. Three of those, all by halogens or their atoms, had a stage for which no path to a stable product was found, and the other five were off by 0.8 eV on average (about 80%). These checks, and any counts of repeated searches, are from calculations in our DFT code, another code. The quickest 26 of 28 steps that were searched afresh in both codes had the same sort of outcome, though in one a search found only a part of the path. Their r²SCAN+rVV10 barriers and other energies differed by a mean 0.018 eV (under 2%), and by at most 0.05 eV but for two reaction energies (0.13 and 0.28 eV), whose searches probably found different products. The other 2 weren't compared. RPBE has no dispersion term, so can put a state that dispersion binds, as it does a large adsorbed molecule, far too high. The methods' agreement is therefore also counted without it. A value “on a cluster” is a hybrid's on the slab, corrected to the named method on a cluster that is cut from it, and so isn't independent of that hybrid's."], "members": [{"member": "to *N (a back bond)", "note": "Its own record lists a doubt. It's to the lowest product found, which is at another bond or site than the path. The path's own is +0.56 eV in r²SCAN+rVV10.", "r²SCAN+rVV10": -0.19, "HSE06-D3(BJ)": -0.06, "rev-vdW-DF2": -0.1, "RPBE": 0.27}, {"member": "to *NH (a back bond)", "note": "Its own record lists a doubt. The bond may stay as a dative one, so this is an addition across it.", "r²SCAN+rVV10": 0.52, "CCSD(T) on a cluster": 0.6, "HSE06-D3(BJ)": 0.57, "rev-vdW-DF2": 0.54, "RPBE": 1.02, "ωB97M-V on a cluster": 0.56}], "agreement": {"margin": 0.03, "all methods but RPBE and CCSD(T) on a cluster and ωB97M-V on a cluster": {"on_each_member's_sign": {"agree": 2, "disagree": 0}, "on_each_pair's_order": {"agree": 1, "disagree": 0}}, "all methods": {"on_each_member's_sign": {"agree": 1, "disagree": 1}, "on_each_pair's_order": {"agree": 1, "disagree": 0}}, "HSE06-D3(BJ) against r²SCAN+rVV10": {"on_each_member's_sign": {"agree": 2, "disagree": 0}, "on_each_pair's_order": {"agree": 1, "disagree": 0}, "mean_difference": 0.09, "mean_absolute_difference_as_percent_of_the_mean_size": 25.4, "mean_absolute_difference_in_changes_between_members_as_percent_of_their_mean_size": 11.3}, "rev-vdW-DF2 against r²SCAN+rVV10": {"on_each_member's_sign": {"agree": 2, "disagree": 0}, "on_each_pair's_order": {"agree": 1, "disagree": 0}, "mean_difference": 0.055, "mean_absolute_difference_as_percent_of_the_mean_size": 15.5, "mean_absolute_difference_in_changes_between_members_as_percent_of_their_mean_size": 9.9}, "RPBE against r²SCAN+rVV10": {"on_each_member's_sign": {"agree": 1, "disagree": 1}, "on_each_pair's_order": {"agree": 1, "disagree": 0}, "mean_difference": 0.48, "mean_absolute_difference_as_percent_of_the_mean_size": 135.2, "mean_absolute_difference_in_changes_between_members_as_percent_of_their_mean_size": 5.6}}}]}